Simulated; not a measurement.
{"formula": "Ca2Ir2ZnAl", "space_group": "Ibam", "property": "optical response and colour of a metal", "method": {"name": "r²SCAN", "program": "dft", "known_error": "In our tests on 21 metals, its reflectance near 633 nm missed the measured one by 4 percentage points in the median, but by 19 to 28 in copper, TiN and AuAl₂, and in an earlier test by 38 in VN."}, "notes": ["The spectrum is that of independent particles, without local fields or spin–orbit coupling. The free electrons' damping isn't calculated, but taken as 0.1 eV. The transitions between bands are smeared by 0.1 eV, and their lifetimes, which would smooth peaks and dips, are left out.", "A reflectance is a flat surface's at normal incidence, and the colour is that of its mirror reflection in daylight. They and ε are means over polarisations. The film is free-standing and has that mean ε, and the sunlight is AM1.5G. The sphere is far smaller than the wavelength, and a value for a range is a mean over photon energy.", "The lowest plasmon is taken as the first energy at which ε₁ rises through zero with an ε₂ under 2, or under 5 if that zero is sharp. The strongest peak of energy loss can lie far higher. Over 8 eV ε₁ often grazes zero, so the plasmon can be many eV wide, and another zero could have counted. Its energy hasn't been tested against measurement."], "values": {"unscreened_plasma_energy_of_free_electrons_eV": 3.5, "least_unscreened_plasma_energy_over_polarisations_eV": 2.22, "polarisation_of_plasmon_and_onset": "along c", "lowest_plasmon_eV": 12.17, "interband_onset_eV": null, "reflectance_percent": {"450 nm": 56, "550 nm": 59, "633 nm": 62, "650 nm": 62}, "permittivity_at_633_nm": {"ε1": -4.9, "ε2": 23}, "interband_ε2": {"0.5 eV": 53, "0.75 eV": 44, "1 eV": 38, "1.25 eV": 27, "1.5 eV": 25, "2 eV": 21, "3 eV": 13, "5 eV": 4.5}, "plasmonic_quality_−ε1/ε2_at_633_nm": 0.22, "colour_CIELAB": {"L*": 81, "a*": 2, "b*": 3, "C*": 4}, "sunlight_absorbed_by_an_opaque_piece_percent": 40, "daylight_through_a_10_nm_film_percent": 25, "width_of_hyperbolic_range_eV": 0.0, "absorption_of_a_small_sphere_in_water_um2_per_um3": {"400 to 700 nm": 17, "700 to 1350 nm": 4.8}, "mean_interband_ε2_from_800_to_2500_nm": 36}, "structure": {"cell": {"a": 5.853, "b": 13.933, "c": 5.877}, "sites": [["Ca", "8j", 0.2423, 0.1725, 0], ["Ir", "8j", 0.2349, 0.397, 0], ["Zn", "4a", 0, 0, 0.25], ["Al", "4b", 0.5, 0, 0.25]], "relaxed_in": "r²SCAN", "starting_structure": "a calculated one from the Alexandria database"}, "ground_state": {"method": "r²SCAN", "program": "dft", "energy_above_hull_meV_per_atom": 78, "magnetic_order": "none"}, "notes_on_the_results": {"notes": ["The free electrons' plasma energy is 3.50 eV (4.0 along a, 2.2 along b and 4.0 along c). The plasmon is given for light polarised along c, where the crystal conducts best. That polarisation's ε₁ first rises through zero at 6.69 eV, but with an ε₂ of 2.5 that is too damped to count as a plasmon. With such a loss a zero counts only if its width is under a fifth of its energy, and this one's width is 3.50 eV. The lowest zero that is sharp, or has little loss, is the plasmon at 12.17 eV.", "For light polarised along c, the ε₂ of the transitions between bands is already over 1 at 0.3 eV, the lowest energy that is looked at, so no onset is given. A clear window, in which it stays under 1 just above the plasmon, is looked for only where the plasmon lies under 5 eV.", "At 633 nm, by axis, ε is −9.6 + 19i along a, 4.1 + 30i along b and −9.1 + 18i along c. Depending on the polarisation, it reflects 64% along a, 58% along b and 64% along c, a contrast of 6 points.", "Between 0.5 and 5 eV, a small sphere of it in water absorbs with its most prominent peak at 4.12 eV, where its cross-section for each volume is 86 μm² per μm³ and ε is −2.1 + 4.2i for the polarisation that absorbs most. By 5 eV that cross-section has risen further, to 105. The sphere's plasmon needs ε₁ near −3.5 and a small ε₂.", "From 1.23 eV to 2.02 eV, ε₁ is negative for one polarisation and positive for another, and that is the widest of several such stretches. But to count as hyperbolic it has to be larger in size than ε₂ in both, and no such range is 0.05 eV wide. Within that stretch it comes nearest at 1.80 eV, where ε is −11 + 23i along a, 17 + 24i along b and −11 + 21i along c."]}, "run_times": {"this_property": ["r²SCAN single point with independent-particle optics (12 atoms, 256 k-points, 179 bands, k·p interpolation between the k-points): 3.6 min on 4 vCPUs (Intel Xeon)."]}}